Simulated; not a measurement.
{"formula": "Ba2Pd3InSb4", "space_group": "P-4m2", "property": "electric field gradients and quadrupole couplings", "method": {"name": "r²SCAN+rVV10", "program": "our DFT code", "known_error": "In our tests on 74 crystals, 83 quadrupole couplings of various elements lay typically 10% from the measured ones, and within 25% four times in five, though small ones can be far off."}, "notes": ["The gradients are for atoms at rest. Vzz is the tensor's principal value of largest size. A coupling is the size of eQVzz/h, for the isotope's tabulated quadrupole moment Q (Stone, IAEA, INDC(NDS)-0833, 2021). A site's number counts its element's sites in the structure's order.", "Spin–orbit coupling is left out, which can move the gradients at and beside In and Sb. In our tests it moved some heavy elements' by next to nothing, and Bi's in Bi₂Se₃ by over half."], "caution": "Some of these results are doubtful; see the notes after them.", "structure": {"cell": {"a": 4.774, "c": 11.158}, "sites": [["Ba", "2g", 0, 0.5, 0.2569], ["Pd", "1a", 0, 0, 0], ["Pd", "2g", 0, 0.5, 0.6156], ["In", "1b", 0.5, 0.5, 0], ["Sb", "1c", 0.5, 0.5, 0.5], ["Sb", "1d", 0, 0, 0.5], ["Sb", "2g", 0, 0.5, 0.8562]], "relaxed_in": "r²SCAN+rVV10", "starting_structure": "a calculated one from the Alexandria database"}, "values": {"sites": {"Ba": {"Vzz_1e21_V_per_m2": -3.44, "asymmetry": 0.82, "isotope": "137Ba", "quadrupole_coupling_size_MHz": 19.7, "highest_NQR_line_MHz": 10.9}, "Pd1": {"Vzz_1e21_V_per_m2": -2.62, "asymmetry": 0.0, "isotope": "105Pd", "quadrupole_coupling_size_MHz": 41.9, "highest_NQR_line_MHz": 12.6}, "Pd2": {"Vzz_1e21_V_per_m2": -1.69, "asymmetry": 0.29, "isotope": "105Pd", "quadrupole_coupling_size_MHz": 26.9, "highest_NQR_line_MHz": 7.95}, "In": {"Vzz_1e21_V_per_m2": -5.16, "asymmetry": 0.0, "isotope": "115In", "quadrupole_coupling_size_MHz": 96.3, "highest_NQR_line_MHz": 16.1}, "Sb1": {"Vzz_1e21_V_per_m2": -21.9, "asymmetry": 0.0, "Vzz_axis": "along c", "isotope": "121Sb", "quadrupole_coupling_size_MHz": 287, "highest_NQR_line_MHz": 86.2}, "Sb2": {"Vzz_1e21_V_per_m2": -25.3, "asymmetry": 0.0, "Vzz_axis": "along c", "isotope": "121Sb", "quadrupole_coupling_size_MHz": 333, "highest_NQR_line_MHz": 99.8}, "Sb3": {"Vzz_1e21_V_per_m2": 12.1, "asymmetry": 0.95, "Vzz_axis": "at right angles to c", "isotope": "121Sb", "quadrupole_coupling_size_MHz": 158, "highest_NQR_line_MHz": 42.2}}}, "ground_state": {"method": "r²SCAN+rVV10", "program": "our DFT code", "energy_above_hull_meV_per_atom": 48, "magnetic_order": "none"}, "notes_on_the_results": {"notes": ["By Löwdin's projections, Sb1's p orbital along the axis of Vzz holds 1.28 electrons, and the two across it 1.06 each on average; Sb2's p orbital along the axis of Vzz holds 1.29 electrons, and the two across it 1.03 each on average; Sb3's p orbital along the axis of Vzz holds 1.06 electrons, and the two across it 1.23 each on average. These counts move charge from anions to cations, so they compare only between sites with like neighbours, and to about 0.03 electron. In our tests such counts followed large changes of a gradient, but not always those of about 10%.", "The gradient at Pd1 and Pd2 is what is left of large parts that cancel. In our repeats of gradients over 0.3 × 10²¹ V/m² that passed our other checks, our DFT code's and VASP's sizes differed by over a quarter at 3 of 36 sites of Pd and 12 of 55 of Pt.", "At Ba, Pd1, Pd2 and In, a coarser mesh of k-points may change the gradient by up to a quarter, or by 0.04 × 10²¹ V/m² where it is small.", "Where the asymmetry is near 1, Vzz's sign and axis say little."]}, "run_times": {"this_property": ["Our DFT code, r²SCAN+rVV10 single point with electric field gradients, 2 runs (10 atoms): 17 s (726 k-points) and 33 s (1,568 k-points) on 16 vCPUs (AMD EPYC).", "Our DFT code, r²SCAN+rVV10 single point (10 atoms, 384 k-points): 57 s on 4 vCPUs (AMD EPYC).", "Together these used 17 vCPU-minutes."]}}